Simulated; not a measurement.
{"formula": "HfFeIrSn", "space_group": "F-43m", "property": "Mössbauer parameters", "of": {"nucleus": "119Sn"}, "method": {"name": "r²SCAN", "program": "dft", "known_error": "In our tests its isomer shifts missed 27 measured ones by 0.12 mm/s on average, and its splittings were typically a quarter off, and too large for tin(II)."}, "notes": ["The parameters are for atoms at rest. Velocities are for the γ ray of 23.87 keV. The splitting has the sign of eQVzz, for the excited level's tabulated quadrupole moment Q of −132 mb (Stone, IAEA, INDC(NDS)-0833, 2021).", "The hyperfine field rests on the calculated magnetic order, leaves out its orbital and dipolar parts, and isn't given as a value. At Sb in Pd₂MnSb it was 15% too large (Phys. Rev. C 13, OSTI 7362589).", "The isomer shift is against CaSnO₃ or SnO₂, from the density at the nucleus by a straight line that is fitted to the measured shifts of 27 sites. How well it ranks similar crystals hasn't been tested.", "Spin–orbit coupling is left out, which can move the gradients at and beside Hf, Ir and Sn. In our tests it moved some heavy elements' by next to nothing, and Bi's in Bi₂Se₃ by over half.", "The gradients are those of the magnetic state, whose order, uneven filling of the orbitals or slight distortion can give a site a gradient or an asymmetry that the structure's symmetry forbids.", "The remaining notes are on the crystal's structure and ground state.", "r²SCAN puts the magnetic metals Cr, Fe and Co too low in energy beside many of their compounds, so one that has been made can seem unstable, most of all where that element is among its competing phases.", "r²SCAN can give a metal moments that are too large, or that the real one lacks, and can choose the wrong order."], "caution": "The crystal's structure or ground state is in some doubt; see the notes after the results.", "structure": {"cell": {"a": 6.401}, "sites": [["Hf", "4a", 0, 0, 0], ["Fe", "4c", 0.25, 0.25, 0.25], ["Ir", "4d", 0.75, 0.75, 0.75], ["Sn", "4b", 0.5, 0.5, 0.5]], "relaxed_in": "r²SCAN", "starting_structure": "a calculated one from the Open Quantum Materials Database"}, "values": {"sites": {"Sn": {"isomer_shift_mm_per_s": 1.13, "quadrupole_splitting_mm_per_s": -0.07, "Vzz_1e21_V_per_m2": 0.82, "asymmetry": 0, "Vzz_axis": "along ⟨100⟩", "contact_hyperfine_field_T": null}}}, "ground_state": {"method": "r²SCAN", "program": "dft", "energy_above_hull_meV_per_atom": 135, "magnetic_order": "antiferromagnetic"}, "notes_on_the_results": {"notes": ["At Sn the calculation gives a contact hyperfine field of zero.", "By Löwdin's projections, Sn's valence shell holds 1.27 s and 3.09 p electrons, of which the p orbital along the axis of Vzz holds 1.03 electrons, and the two across it 1.03 each on average. These counts move charge from anions to cations, so they compare only between sites with like neighbours, and to about 0.03 electron. In our tests an imbalance of under 0.2 electron followed the gradient poorly. In a few test crystals an s electron was worth about +3.6 mm/s of shift, and a p electron −0.4.", "The structure's symmetry would allow no gradient at Sn, but the magnetic order, or a distortion too slight to be shown, breaks that symmetry.", "The remaining notes are on the crystal's structure and ground state.", "In its magnetic order, a distortion strains the crystal by up to 0.5%, which is averaged out in the structure that is given."]}, "run_times": {"this_property": ["r²SCAN single point with electric field gradients, 2 runs (8 atoms, spin-polarised): 56 s (2,916 k-points) and 63 s (1,372 k-points) on 16 vCPUs.", "r²SCAN single point (8 atoms, 640 k-points, spin-polarised): 1.8 min on 4 vCPUs (Intel Xeon).", "Together these used 39 vCPU-minutes."]}}